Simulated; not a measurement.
{"formula": "U2Ni12P7", "space_group": "P-6", "property": "altermagnetism and spin splitting", "method": {"name": "r²SCAN", "program": "dft", "known_error": "Its classing of a given order agreed with a second analysis for all 137 antiferromagnets in our tests, so it is as sure as the calculated order and structure."}, "notes": ["The values leave out spin–orbit coupling.", "The remaining notes are on the crystal's structure and ground state.", "A partly filled 5f shell has several states in r²SCAN, and a calculation can end in one that is up to 0.1 eV per atom above the lowest, with another gap and another ranking of the magnetic orders. In our tests, r²SCAN's volumes for metals with moments on uranium ran from 4% too small to 7% too large.", "The moments on uranium are the spins alone, without the orbital moment, which opposes the spin and is usually as large or larger. The real moments on uranium, and their order, may be quite different, and in many such metals they vanish.", "DFT can miss strong correlation in the 5f bands of uranium, so the real states at the Fermi level may be quite different.", "r²SCAN can give a metal moments that are too large, or that the real one lacks, and can choose the wrong order."], "caution": "The crystal's structure or ground state is in some doubt; see the notes after the results.", "structure": {"cell": {"a": 9.038, "c": 3.671}, "sites": [["U", "1a", 0, 0, 0], ["U", "1d", "1/3", "2/3", 0.5], ["Ni", "3j", 0.0991, 0.3938, 0], ["Ni", "3j", 0.3943, 0.2114, 0], ["Ni", "3k", 0.0494, 0.7646, 0.5], ["Ni", "3k", 0.5474, 0.1212, 0.5], ["P", "1e", "2/3", "1/3", 0], ["P", "3j", 0.0715, 0.6292, 0], ["P", "3k", 0.2658, 0.0402, 0.5]], "relaxed_in": "r²SCAN", "starting_structure": "a calculated one from the Materials Project"}, "values": {"is_altermagnet": false, "largest_spin_moment_within_a_sphere_μB": 2.08}, "ground_state": {"method": "r²SCAN", "program": "dft", "energy_above_hull_meV_per_atom": 9, "magnetic_order": "antiferromagnetic", "kind_of_order_is_decided_in_this_method": false}, "notes_on_the_results": {"notes": ["In the calculated order, spins are parallel out to 3.67 Å, and opposed in 2/3 of the U1–U2 pairs at 5.53 Å and in none of the U1–U1 pairs at 7.34 Å. An element's sites are numbered as they come in the structure. The real crystal's pattern can be another.", "It isn't an altermagnet, since a translation takes one spin's atoms to the other's, which makes the two spins' bands the same at every k-point. The search of orders couldn't be completed with an order in a larger cell, which might lie lower, so it isn't ranked against other sorts of order.", "The remaining notes are on the crystal's structure and ground state.", "The magnetic order is undecided, since a further order might lie lower by a rougher run, and the search that included it couldn't be completed.", "In its magnetic order, a distortion strains the crystal by up to 0.7% and shifts atoms by up to 0.03 Å, which is averaged out in the structure that is given."]}}